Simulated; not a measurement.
{"formula": "Ba2Zn4In3Ge", "space_group": "P-4m2", "property": "Bader charges", "method": {"name": "r²SCAN, with Bader's analysis of the density", "program": "our DFT code", "known_error": "In our tests on over 100 crystals, our DFT code's and VASP's mean charges of an element differed by 0.01 e in the median, and by about 0.3 e at most, in perchlorates, where our DFT code's match a calculation with all the electrons."}, "notes": ["Sites are numbered by element in the order of the structure's list, and are given only where an element's atoms differ by 0.05 e or more.", "A Bader charge is not an oxidation state: in a salt it's usually smaller, and in an alloy it also counts how the atoms share the space.", "Our own script averages the atoms' charges, and gives any maximum of the density on a bond between two like atoms of a non-metal or metalloid to those atoms.", "Electrons between the atoms, as in an electride, count as an atom's unless the density has a maximum there."], "structure": {"cell": {"a": 4.667, "c": 11.346}, "sites": [["Ba", "2g", 0, 0.5, 0.2529], ["Zn", "1a", 0, 0, 0], ["Zn", "1b", 0.5, 0.5, 0], ["Zn", "2g", 0, 0.5, 0.6284], ["In", "1c", 0.5, 0.5, 0.5], ["In", "2g", 0, 0.5, 0.8718], ["Ge", "1d", 0, 0, 0.5]], "relaxed_in": "r²SCAN", "starting_structure": "a calculated one from the Alexandria database"}, "values": {"mean_charges_e": {"Ba": 1.23, "Zn": -0.23, "In": -0.3, "Ge": -0.64}, "charges_of_unlike_sites_e": {"In1": -0.14, "In2": -0.38}, "mean_basin_volumes_Å3": {"Ba": 27.6, "Zn": 20.8, "In": 27.4, "Ge": 26.6}}, "ground_state": {"method": "r²SCAN", "program": "our DFT code", "energy_above_hull_meV_per_atom": 79, "magnetic_order": "none"}, "run_times": {"this_property": ["Our DFT code, r²SCAN single point with Bader charges (10 atoms, 384 k-points): 53 s on 4 vCPUs (Intel Xeon)."]}}